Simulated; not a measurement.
{"material": "amorphous B₅₆Al₄₄ oxide", "family": "silicate glasses and oxynitrides", "design": {"base": "B", "second": "Al", "second_percent": 44, "third": null, "third_percent": 0, "fourth": null, "fourth_percent": 0, "nitrogen": 0}, "nominal_atomic_percent": {"Al": 17.6, "B": 22.4, "O": 60.0}, "method": "One cell of this glass, which learned potentials quenched from the melt and DFT then relaxed. One cell's values scatter about the glass's. Springs kept the hot anions from pairing. So fast a quench leaves more disorder than a real glass has, and the composition may really crystallise or unmix. VASP then calculated the cells in r²SCAN+rVV10 at one k-point, without spin. A cell counts as relaxed if no force is over 0.15 eV/Å. A learned potential proposes how the ions follow a strain or a field, and directions in which it slides are pinned. That can leave one cell's modulus a fifth too high. The moduli are Voigt's averages, an upper bound. Neighbours are counted within 1.32 times the cation's usual distance to its three nearest anions, and their means are over the cations. The mean bond length averages each kind of bond's median. The formation energy is from the elements' crystals and molecules, whose runs had their own cutoff and k-meshes, with no correction. The electrons' responses are plain r²SCAN's. The spectrum is of independent electrons on a finer mesh, with the empty bands raised by HSE06's shift. Tauc's line is fitted where α is 30,000 to 200,000 per cm, and no gap is given where it ends well below the cells' lowest transitions. The index is at 633 nm, from ε∞ in a finite field, with that spectrum's dispersion.", "check_against_measurements": {"summary": "Against measurements on dense films and bulk glasses of oxides and oxynitrides, this method's mean error, and its root-mean-square error in a change, were: density 1% low and 5% (45 cases); Young's modulus 18% low and 21% (29 cases); index 1% high and 3% (34 cases); dielectric constant κ 3% low and 37% (76 cases); Tauc gap 13% low and 23% (31 cases, and 1 with no value). Over amorphous materials of all sorts, they were 1% high and 2% for 50 bond lengths, and 1% high and 13% for 53 coordination numbers. No formation energy or thermal conductivity was compared.", "properties": {"density": {"bar": "met", "least_change_taken_as_resolved": "12%"}, "Young's modulus": {"bar": "missed, with an error in a change of 21% (23% among films), against a bar of 11% and 64% for predicting no change", "least_change_taken_as_resolved": "26%"}, "refractive index": {"bar": "missed, with an error in a change of 4.1% among films, against a bar of 3.5% and 19% for predicting no change", "least_change_taken_as_resolved": "7%"}, "dielectric constant κ": {"bar": "missed, with an error in a change of 37% (45% among films), against a bar of 15% and 90% for predicting no change", "least_change_taken_as_resolved": "57%"}, "Tauc gap": {"bar": "missed, with an error in a change of 23%, against a bar of 9% and 39% for predicting no change", "least_change_taken_as_resolved": "26%"}, "mean bond length": {"bar": "missed, with an error in a change of 2.7% among films, against a bar of 2% and 22% for predicting no change", "least_change_taken_as_resolved": "4%"}, "mean coordination number": {"bar": "missed, with an error in a change of 13% (15% among films), against a bar of 10% and 69% for predicting no change", "least_change_taken_as_resolved": "17%"}}}, "atoms_in_the_cell": {"Al": 17, "B": 23, "O": 60}, "density_g_per_cm3": 2.397, "youngs_modulus_gpa": 75.904, "mean_coordination": 3.65, "mean_bond_length_angstrom": 1.593, "formation_energy_ev_per_atom": -2.787, "static_dielectric_constant": 5.43, "refractive_index": 1.554, "tauc_gap_ev": 6.984, "bulk_modulus_gpa": 53.019, "shear_modulus_gpa": 30.087, "electronic_dielectric_constant": 2.384, "hse06_gap_between_levels_at_gamma_ev": 6.323, "failures": [], "structure_from_the_learned_potential": {"cubic_cell_side_angstrom": 10.497, "positions_angstrom": {"Al": [[1.174, 2.832, 4.971], [3.951, 4.479, 9.149], [9.729, 2.531, 0.942], [4.013, 0.417, 10.052], [8.895, 9.698, 8.203], [7.335, 2.245, 5.433], [0.018, 8.628, 2.964], [5.65, 4.339, 3.999], [2.195, 4.06, 2.234], [5.439, 2.064, 7.87], [4.23, 1.625, 5.106], [6.627, 6.104, 9.423], [1.637, 6.821, 0.936], [7.215, 4.376, 1.692], [4.52, 5.804, 1.142], [8.055, 3.686, 7.572], [7.026, 1.061, 0.001]], "B": [[6.522, 6.846, 5.257], [3.975, 1.611, 2.49], [7.49, 8.897, 5.919], [2.286, 9.558, 1.828], [0.338, 2.956, 7.587], [6.532, 8.923, 9.59], [9.251, 6.358, 3.556], [10.211, 4.812, 1.166], [2.018, 6.522, 8.788], [0.663, 8.221, 7.68], [5.138, 8.652, 5.845], [7.99, 4.663, 4.636], [9.551, 1.768, 9.168], [1.505, 1.881, 9.445], [8.058, 9.519, 1.633], [4.019, 10.185, 7.256], [7.743, 7.002, 1.459], [4.495, 8.677, 0.779], [5.055, 2.732, 0.683], [2.997, 4.092, 4.638], [1.317, 0.324, 3.881], [1.275, 9.759, 5.575], [9.456, 1.53, 3.647]], "O": [[2.166, 7.313, 9.9], [9.247, 9.504, 2.277], [8.457, 9.51, 6.549], [3.394, 9.612, 0.964], [2.435, 5.231, 8.765], [7.301, 0.098, 1.419], [5.681, 2.67, 4.891], [4.027, 4.851, 4.438], [1.509, 8.408, 1.888], [8.176, 6.542, 2.673], [1.454, 2.421, 8.176], [7.098, 2.147, 7.246], [5.529, 1.325, 9.484], [6.677, 5.535, 4.914], [9.165, 5.351, 4.436], [4.131, 3.616, 0.258], [4.601, 1.453, 1.223], [6.234, 9.483, 5.808], [0.045, 6.077, 0.967], [7.636, 7.613, 5.406], [8.596, 1.355, 4.643], [7.614, 8.288, 1.083], [1.08, 9.189, 6.722], [4.65, 3.55, 7.921], [9.634, 3.102, 8.323], [7.427, 9.955, 9.341], [2.768, 5.594, 1.591], [9.252, 1.799, 2.384], [0.275, 3.291, 6.307], [5.547, 4.93, 2.282], [10.379, 7.055, 3.524], [9.633, 0.73, 8.327], [3.686, 10.073, 8.515], [3.982, 9.114, 6.372], [7.26, 6.003, 0.635], [2.121, 0.301, 5.134], [4.308, 0.849, 3.539], [7.402, 4.945, 8.466], [0.646, 3.781, 1.428], [3.158, 2.691, 2.607], [8.089, 3.822, 5.792], [6.427, 2.913, 0.842], [2.559, 1.397, 10.046], [1.724, 4.275, 4.013], [2.937, 2.867, 5.344], [1.894, 0.12, 2.584], [0.261, 1.889, 10.112], [0.454, 1.537, 3.984], [7.45, 3.909, 3.482], [10.118, 8.469, 8.479], [0.533, 9.612, 4.345], [4.951, 5.782, 9.885], [1.408, 7.077, 7.682], [4.518, 0.935, 6.738], [6.671, 7.772, 8.94], [4.589, 7.557, 1.439], [8.968, 4.196, 1.091], [5.262, 7.343, 5.45], [5.345, 9.29, 10.365], [8.517, 1.938, 10.148]]}}, "structure_relaxed_by_dft": {"cubic_cell_side_angstrom": 10.493, "positions_angstrom": {"Al": [[1.153, 2.877, 4.961], [3.949, 4.48, 9.14], [9.725, 2.528, 0.936], [4.02, 0.401, 10.057], [8.883, 9.705, 8.198], [7.311, 2.218, 5.429], [0.025, 8.631, 2.983], [5.645, 4.32, 3.987], [2.198, 4.047, 2.205], [5.429, 2.065, 7.865], [4.197, 1.606, 5.103], [6.625, 6.098, 9.422], [1.634, 6.828, 0.955], [7.208, 4.366, 1.683], [4.518, 5.815, 1.149], [8.051, 3.681, 7.562], [7.025, 1.066, 10.489]], "B": [[6.522, 6.827, 5.243], [3.979, 1.602, 2.481], [7.488, 8.891, 5.911], [2.283, 9.562, 1.832], [0.355, 2.988, 7.596], [6.524, 8.929, 9.587], [9.254, 6.352, 3.57], [10.204, 4.815, 1.161], [2.017, 6.529, 8.798], [0.659, 8.236, 7.691], [5.129, 8.641, 5.828], [7.987, 4.639, 4.626], [9.544, 1.777, 9.154], [1.511, 1.872, 9.454], [8.062, 9.527, 1.639], [4.017, 10.172, 7.258], [7.743, 7.001, 1.467], [4.498, 8.672, 0.789], [5.051, 2.723, 0.66], [3.002, 4.099, 4.614], [1.323, 0.339, 3.888], [1.296, 9.767, 5.588], [9.445, 1.52, 3.648]], "O": [[2.167, 7.323, 9.916], [9.257, 9.504, 2.28], [8.449, 9.514, 6.545], [3.394, 9.605, 0.974], [2.433, 5.233, 8.781], [7.304, 0.113, 1.421], [5.658, 2.657, 4.885], [4.037, 4.855, 4.435], [1.511, 8.407, 1.908], [8.182, 6.539, 2.678], [1.467, 2.44, 8.19], [7.086, 2.142, 7.244], [5.522, 1.325, 9.475], [6.679, 5.514, 4.907], [9.171, 5.319, 4.425], [4.116, 3.591, 0.226], [4.609, 1.439, 1.215], [6.226, 9.478, 5.792], [0.043, 6.085, 0.98], [7.636, 7.6, 5.405], [8.572, 1.334, 4.632], [7.606, 8.292, 1.097], [1.084, 9.21, 6.738], [4.653, 3.558, 7.907], [9.631, 3.11, 8.32], [7.42, 9.961, 9.339], [2.771, 5.593, 1.587], [9.277, 1.782, 2.378], [0.305, 3.353, 6.322], [5.537, 4.915, 2.271], [10.374, 7.065, 3.557], [9.623, 0.738, 8.311], [3.697, 10.049, 8.521], [3.974, 9.107, 6.359], [7.259, 6.001, 0.638], [2.148, 0.31, 5.138], [4.295, 0.834, 3.534], [7.404, 4.949, 8.454], [0.649, 3.775, 1.407], [3.172, 2.693, 2.591], [8.081, 3.792, 5.781], [6.423, 2.914, 0.824], [2.558, 1.365, 10.051], [1.725, 4.284, 3.973], [2.92, 2.865, 5.314], [1.892, 0.135, 2.583], [0.26, 1.877, 10.112], [0.451, 1.544, 4.014], [7.44, 3.891, 3.463], [10.099, 8.478, 8.484], [0.55, 9.615, 4.358], [4.951, 5.774, 9.891], [1.406, 7.09, 7.696], [4.507, 0.933, 6.74], [6.664, 7.768, 8.95], [4.605, 7.555, 1.455], [8.962, 4.189, 1.092], [5.258, 7.33, 5.434], [5.343, 9.292, 10.369], [8.508, 1.948, 10.136]]}}, "run_times": ["melt and quench on the learned potential PET-MAD-S 1.6 (with VASP's single points, to correct its pressure), 6 runs (100 atoms): 2,994 to 9,668 s each on 4 vCPUs (AMD EPYC, Intel Xeon).", "r²SCAN+rVV10 relaxation in VASP, 6 runs (100 atoms): 191 to 781 s each on 16 vCPUs (AMD EPYC, Intel Xeon).", "r²SCAN response to a field in VASP, 4 runs (100 atoms): 663 to 998 s each on 16 vCPUs (AMD EPYC, Intel Xeon).", "r²SCAN+rVV10 force constants in VASP, 4 runs (100 atoms): 390 to 548 s each on 16 vCPUs (AMD EPYC, Intel Xeon).", "r²SCAN+rVV10 elastic constants in VASP, 6 runs (100 atoms): 517 to 1,057 s each on 16 vCPUs (AMD EPYC, Intel Xeon).", "HSE06 levels in VASP, 4 runs (100 atoms): 92 to 132 s each on 16 vCPUs (AMD EPYC, Intel Xeon).", "r²SCAN optical spectrum in VASP, 4 runs (100 atoms): 354 to 891 s each on 16 vCPUs (AMD EPYC, Intel Xeon)."]}